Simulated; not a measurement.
{"formula": "CsNpBr6", "space_group": "C2/c", "property": "magnetic ground state among collinear orders", "method": {"name": "r²SCAN+rVV10", "program": "dft", "known_error": "On compounds of Ce, Yb and the actinides in our tests, it told rightly whether a magnet has a net moment or is an antiferromagnet in 29 of 41, and gave moments to 30 of 43 that have no magnetic order."}, "notes": ["The moments are spins alone, and a site's is that within a sphere whose radius is about 0.4 of its atom's shortest bond.", "A label such as Br3 counts that element's sites, in the structure's order.", "The values with spin–orbit coupling rest on a further run, with no atom moved and the spins started along c. All the others leave it out. A small change in an actinide's spin doesn't show that the coupling matters little.", "A partly filled 5f shell has several states in r²SCAN, and a calculation can end in one that is up to 0.1 eV per atom above the lowest, with another gap and another ranking of the magnetic orders. An order of the 5f electrons can distort a crystal far more here than it really does: in our tests it strained a cubic one by 3.5%.", "The moments on neptunium are the spins alone, without the orbital moment, which opposes the spin and is usually as large or larger. The real moments on neptunium, and their order, may be quite different, or they may vanish.", "r²SCAN puts the filled 5f levels of neptunium too high and the empty ones too low, so the real gap may be much wider than r²SCAN's, as it was by 1.5 to 2 eV in our tests of three dioxides."], "caution": "Some of these results are doubtful; see the notes after them.", "values": {"magnetic_order": "ferromagnetic", "kind_of_order_is_decided_in_this_method": false, "net_moment_μB_per_formula_unit": 2.0, "magnetisation_T": 0.082, "site_moments_μB": {"Np": 2.36, "Br3": -0.07, "Br1": -0.08, "Br2": -0.08}, "with_spin_orbit": {"sizes_of_spin_moments_μB": {"Np": 2.17}, "net_spin_moment_μB_per_formula_unit": 1.91}, "without_it_on_the_same_k_points": {"sizes_of_spin_moments_μB": {"Np": 2.36}, "net_spin_moment_μB_per_formula_unit": 2.0}, "list_of_orders_from_another_structure_or_filling": [{"order": "spins opposed in none of the Np–Np pairs at 6.65 Å, all at 6.82 Å and half at 7.30 Å", "energy_meV_per_magnetic_atom": -4.2}, {"order": "spins opposed in all of the Np–Np pairs at 6.65 Å, all at 6.82 Å and half at 7.30 Å", "energy_meV_per_magnetic_atom": -3.0}, {"order": "spins opposed in all of the Np–Np pairs at 6.65 Å, none at 6.82 Å and none at 7.30 Å", "energy_meV_per_magnetic_atom": -0.7}, {"order": "spins opposed in all of the Np–Np pairs at 6.65 Å, none at 6.82 Å and all at 7.30 Å", "energy_meV_per_magnetic_atom": -0.6}, {"order": "parallel spins", "energy_meV_per_magnetic_atom": 0}]}, "structure": {"cell": {"a": 6.819, "b": 12.912, "c": 13.29, "beta": 103.63}, "sites": [["Cs", "4e", 0, 0.3094, 0.25], ["Np", "4a", 0, 0, 0], ["Br", "8f", 0.0946, 0.1618, 0.8943], ["Br", "8f", 0.1918, 0.388, 0.5341], ["Br", "8f", 0.2397, 0.0693, 0.1774]], "relaxed_in": "r²SCAN+rVV10", "starting_structure": "a calculated one from the Alexandria database"}, "ground_state": {"method": "r²SCAN+rVV10", "program": "dft", "energy_above_hull_meV_per_atom": 26}, "notes_on_the_results": {"notes": ["By their coarse meshes of k-points, the list's energies can be several meV off.", "The runs in the list of orders had another structure, spin state or filling of the orbitals than the ground state, so their energies don't measure the coupling of its spins.", "The crystal's relaxation moved far from the starting structure.", "The crystal's relaxation began in space group P-31c with 16 atoms in the primitive cell, and didn't keep that symmetry.", "The magnetic order is undecided, since the lowest states are too close to rank with confidence. One of them has opposed spins and no net moment, and the values are for another.", "No state is clearly lower than this one, of those found from 15 collinear starts. The list's distances and energies, per Np, are from rougher runs with fewer k-points, on one structure close to the final one. With the two compared states relaxed and with the full k-points, the best other state lies 0.2 meV per Np lower. That is so slight that parallel spins are shown by convention. The list leaves out further states, from +1.6 up.", "The starting structure's symmetry leaves electrons in a partly filled degenerate level, so strains that split it were tried too, and led to this state.", "Parallel spins gain 335 meV per Np on leaving the crystal's symmetry, under which the electrons share a degenerate level's orbitals equally. That comes from filling some of those orbitals rather than others, together with the distortion, and mostly from the filling if the atoms hardly move.", "Spin–orbit coupling, which the search of orders leaves out, splits an f shell's levels by itself, so the real crystal may gain nothing by distorting."]}}